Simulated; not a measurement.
{"formula": "UHBrCl", "space_group": "R3m", "property": "effective masses", "method": {"name": "r²SCAN+rVV10 without spin–orbit coupling or phonons, as the bare bands' conductivity masses, averaged over each edge's carriers at 300 K", "program": "The DFT code and BoltzTraP2 26.3.1"}, "notes": ["A carrier's mass is the harmonic mean over directions.", "The distance to the next band is the least at one k-point, among the states within 0.1 eV of the edge.", "The masses are averaged over magnetic domains.", "The moments are held in their order, which a real crystal may have lost at 300 K. Another order, even of nearly the same energy, can halve or double a heavy mass.", "Values are capped at 50 mₑ. A heavier mass is only rough, and the interpolation's noise can make it far too light.", "The magnetic cell is 4 times as large as the crystal's primitive cell. That folds the bands, so the next band can be the same one, brought from another wavevector.", "In reality an actinide's 5f bands are much changed by spin–orbit coupling and by correlation, which are left out, so the figures for any edge that is made of them are only a rough guide.", "The remaining notes are on the crystal's structure and ground state.", "A partly filled 5f shell has several states in r²SCAN, and a calculation can end in one that is up to 0.1 eV per atom above the lowest, with another gap and another ranking of the magnetic orders.", "The ground state's moments on uranium are the spins alone, without the orbital moments that spin–orbit coupling brings. The real moments on uranium, and their order, may be quite different, or they may vanish.", "r²SCAN puts the filled 5f levels of uranium too high and the empty ones too low, so the real gap may be much wider than r²SCAN's, as it was by 1.5 to 2 eV in our tests of three dioxides.", "With spin–orbit coupling a gap in r²SCAN+rVV10 is usually too narrow, so it needn't be nearer the real one than the gap without.", "r²SCAN+rVV10 can choose the wrong magnetic order, or give one to a crystal that really has none."], "caution": "Some of these results are doubtful; see the notes after them.", "structure": {"cell": {"a": 3.943, "c": 20.228}, "sites": [["U", "3a", 0, 0, 0], ["H", "3a", 0, 0, 0.3347], ["Br", "3a", 0, 0, 0.7644], ["Cl", "3a", 0, 0, 0.5792]], "relaxed_in": "r²SCAN+rVV10", "starting_structure": "a calculated one from the Alexandria database"}, "values": {"electron_mass_mₑ": 16, "electron_masses_by_direction_mₑ": {"in the ab plane": 12, "along c": 46}, "electron_density_of_states_mass_mₑ": 12, "effective_density_of_conduction_states_at_300_K_per_cm3": 1.1e+21, "distance_to_the_next_conduction_band_of_its_spin_eV": 0.0, "hole_mass_mₑ": 21, "hole_masses_by_direction_mₑ": {"in the ab plane": 14, "along c": "over 50"}, "hole_density_of_states_mass_mₑ": 18, "effective_density_of_valence_states_at_300_K_per_cm3": 1.9e+21, "distance_to_the_next_valence_band_of_its_spin_eV": 0.0}, "ground_state": {"method": "r²SCAN+rVV10", "program": "dft", "energy_above_hull_meV_per_atom": 10, "magnetic_order": "antiferromagnetic"}, "notes_on_the_results": {"notes": ["Holes: 14.4 mₑ in the ab plane and 1000 along c, with a harmonic mean of 21.4. Their density-of-states mass, with all bands and valleys, is 18.1 mₑ. At the edge's own wavevector, the next band of its spin lies 0.06 eV lower. Among the states within 0.1 eV of the edge, that vertical distance falls to zero.", "The gap of these bands, 1.14 eV, is well under HSE06's, 2.33, so their edges may be other states than the real ones, or have other shapes."], "on_the_method": {"known_error": "We have no test on magnets or on bands as narrow as its electrons' and holes', whose masses depend strongly on the functional, and whose real carriers often hop as small polarons."}}, "run_times": {"this_property": ["r²SCAN+rVV10 single point with band energies, 5 runs (16 atoms, 128 k-points, spin-polarised): from 5.5 min (bands at 320 k-points) to 13 min (bands at 50 k-points) on 16 vCPUs, summing to 43 min.", "BoltzTraP2, band interpolation and Boltzmann transport (16 atoms, 24 bands, 366 irreducible k-points): 9 s on 4 vCPUs (AMD EPYC).", "Together these used 11 vCPU-hours."]}}